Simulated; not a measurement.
{"formula": "GeSi3", "space_group": "P-4m2", "property": "a dopant's or impurity's charge states, levels and formation energy", "of": {"defect": "interstitial B"}, "series": ["Guests between the atoms in GeSi3 (P-4m2)", "B between the atoms in different crystals"], "results": {"r²SCAN": {"method": {"name": "r²SCAN supercell at one k-point, searched from several starting structures in PBEsol, with more supplied afterwards, corrected for its size, and set against HSE06's band edges, with the energies of the states that are stable or nearly so from a larger supercell of 96 atoms at four k-points", "program": "VASP 6.6.1 for the supercells and the alignment of the band edges, and our DFT code for the host's permittivities, gap in HSE06 and competing phases, with our own scripts for the search, the relaxations and the size correction", "known_error": "As it's run here, against 10 measured levels of interstitials (all in Si or Ge), this method was 0.08 eV off on average, or 7% of the gap (18% at worst), where guessing mid-gap is 27% off. Any that it didn't find in the gap (2) count as at its edge. That passed our mark. For impurities of all sorts it missed our pass mark in Ge, since it lacked over a fifth of the levels and it often mistook the change from one guest to another: 29 levels were 24% of the gap off on average, and mostly too high. The tests of the method as it's run here weren't blind: the calculation, and our rules for which values count, were refined after results on those cases had been seen, though nothing was fitted to them. Formation energies were checked only for 8 interstitial 3d metals in Si, and were 0.43 eV (16%) from measured ones on average, and mostly too low.", "formation_energies": "They are VASP's, all lowered by 0.02 eV, which is our DFT code's difference from it on single points at a charge of +1, each with its own elements. That is because VASP's PAW files here are lighter."}, "values": {"host_band_gap_in_HSE06_eV": 0.92, "stable_charges": [1, -1], "further_charges_may_be_stable": true, "transition_levels": [{"charges": "+1/-1", "above_valence_band_eV": 0.84, "below_conduction_band_eV": 0.08}], "formation_energy_with_fermi_level_at_valence_band_top_eV": {"+1": 3.12, "-1": 4.8, "-2": 6.22}, "formation_energy_with_fermi_level_in_mid_gap_eV": 3.58, "growth_for_these_energies": {"favours_the_defect": "most", "chemical_potentials_from_elements_at_0_K_eV": {"B": -0.06}, "in_equilibrium_with": ["the phases into which the crystal would decompose, in its place", "elemental Si", "solid SiB₃ from the Materials Project"]}}, "bader_charges": {"method": "Bader's partition of r²SCAN's density in our DFT code, on VASP's structures and spins, in units of e. They are usually much smaller than formal charges.", "doubt": "For this defect, or for many in silicon, our DFT code warned of the partition, or left some electrons in basins without a nucleus. So all these charges may be far off.", "by_the_cell's_charge": {"+1": {"guest": -1.18, "nearest_neighbours": [{"element": "Ge", "count": 2, "mean_charge": -0.12, "in_the_perfect_crystal": -0.37}, {"element": "Si", "count": 3, "mean_charge": 0.32, "in_the_perfect_crystal": 0.09}]}, "−1": {"guest": -1.71, "nearest_neighbours": [{"element": "Ge", "count": 1, "mean_charge": 0.01, "in_the_perfect_crystal": -0.37}, {"element": "Si", "count": 3, "mean_charge": 0.62, "in_the_perfect_crystal": 0.16}]}}}, "second_code": {"method": "Our DFT code repeated the stable states in r²SCAN as single points on VASP's structures and spins, with its own PAW files and its own energies of the elements. It then searched each for a lower electronic state, with the spin free and the atoms held. The structures, the band edges, any change in a larger supercell and any hydrogen-like estimate are taken from the first calculation, so those aren't checked.", "levels_above_valence_band": {"(+1/−1)": {"VASP_eV": 0.84, "dft_eV": 0.84, "difference_as_percent_of_the_gap": -0.2}}, "formation_energy_from_the_elements_in_mid_gap": {"VASP_eV": 3.55, "dft_eV": 3.53, "difference_as_percent": -0.6}, "search_by_charge": {"+1": "It found no state more than 0.05 eV lower.", "−1": "It found no state more than 0.05 eV lower."}}, "g0w0": {"method": "Our DFT code ran G₀W₀ from r²SCAN, without spin–orbit coupling, on the host's own cell, with a k-mesh of 4×4×3, and on the defect's closed shells, with the supercell's 48 sites and one k-point. A closed shell's quasiparticle gives the level with the atoms held, and our own code corrects that for the cell's size, taking its charge as a point. VASP's energy of the relaxation that follows is added where an electron leaves, and subtracted where one arrives. A level that takes several electrons at once is the mean of its steps. These levels weren't converged in the cell's size or checked against measurements, and a d or f level can depend strongly on the functional from which G₀W₀ starts.", "host's_gap_eV": 1.05, "levels": {"(+1/−1)": {"r²SCAN's_level_as_percent_of_HSE06's_gap": 91, "G₀W₀'s_level_above_its_valence_band_eV": 0.88, "as_percent_of_its_gap": 84, "steps": [{"from_charge": 1, "to_charge": 0, "G₀W₀'s_level_with_the_atoms_held_eV": 0.93, "r²SCAN's_relaxation_energy_eV": 0.03, "change_in_a_larger_supercell_eV": 0.08}, {"from_charge": -1, "to_charge": 0, "G₀W₀'s_level_with_the_atoms_held_eV": 0.56, "r²SCAN's_relaxation_energy_eV": 0.17, "change_in_a_larger_supercell_eV": 0.04}]}}}}, "HSE06": {"method": {"name": "HSE06 supercell at one k-point, with the atoms relaxed from where r²SCAN left them after a search in PBEsol, and from the structures that were supplied afterwards, and corrected for its size, with r²SCAN's changes of energy in a larger supercell of 96 atoms at four k-points", "program": "Our DFT code, after the semilocal runs in VASP 6.6.1, with our own scripts for the search, the relaxations and the size correction", "known_error": "As it's run here, against 9 measured levels of interstitials (all in Si or Ge), this method was 0.13 eV off on average, or 12% of the gap (28% at worst), where guessing mid-gap is 26% off. Any that it didn't find in the gap (2) count as at its edge. That missed our pass mark, since it lacked over a fifth of the levels. It gave no value for 1 more. For impurities of all sorts it missed our pass mark in Ge, since it lacked over a fifth of the levels and it often mistook the change from one guest to another: 30 levels were 24% of the gap off on average, and mostly too high. The tests of the method as it's run here weren't blind: the calculation, and our rules for which values count, were refined after results on those cases had been seen, though nothing was fitted to them."}, "values": {"host_band_gap_eV": 0.91, "stable_charges": [1, -1], "further_charges_may_be_stable": true, "transition_levels": [{"charges": "+1/-1", "above_valence_band_eV": 0.82, "below_conduction_band_eV": 0.09}]}}, "DD-RSH-CAM": {"method": {"name": "DD-RSH-CAM supercell at one k-point, with the atoms relaxed from where r²SCAN left them after a search in PBEsol, and from the structures that were supplied afterwards, and corrected for its size, with r²SCAN's changes of energy in a larger supercell of 96 atoms at four k-points", "program": "Our DFT code, after the semilocal runs in VASP 6.6.1, with our own scripts for the search, the relaxations and the size correction", "known_error": "As it's run here, against 9 measured levels of interstitials (all in Si or Ge), this method was 0.23 eV off on average, or 20% of the gap (54% at worst), and mostly too high, where guessing mid-gap is 26% off. Any that it didn't find in the gap (2) count as at its edge. That missed our pass mark, since it lacked over a fifth of the levels. It gave no value for 1 more. For impurities of all sorts it missed our pass mark in Ge, since it lacked over a fifth of the levels and it often mistook the change from one guest to another: 30 levels were 23% of the gap off on average, and mostly too high. The tests of the method as it's run here weren't blind: the calculation, and our rules for which values count, were refined after results on those cases had been seen, though nothing was fitted to them."}, "values": {"host_band_gap_eV": 0.86, "stable_charges": [1, -1], "further_charges_may_be_stable": true, "transition_levels": [{"charges": "+1/-1", "above_valence_band_eV": 0.83, "below_conduction_band_eV": 0.04}]}}}, "agreement": "The functionals r²SCAN, HSE06 and DD-RSH-CAM agree that this defect can turn positive (a donor level) or negative (an acceptor level), and that it is stable at a charge of +1 and −1. A level counts here however deep it is, and needn't dope the crystal. Further charges may be stable in each. The one level that can be compared is (+1/−1): r²SCAN, HSE06 and DD-RSH-CAM put it 91%, 90% and 97% of the way up their gaps, and differ by 7% of the gap. These results aren't independent: they share the structures that were supplied, the hybrids otherwise start from r²SCAN's structures and spins, or from each other's, and try no other charge, and r²SCAN takes HSE06's band edges.", "formation_energy_from_the_elements_in_mid_gap": {"about": "The guest comes from its element at 0 K, and any atom that it replaces returns to its own, so no compound limits their chemical potentials. The Fermi level is in the middle of HSE06's gap, and each method has its own lowest charge there. The elements have r²SCAN's structures and magnetic orders in each method, but for weak moments and moves worth under 0.05 eV, and any change that r²SCAN found in a larger supercell is added in each. Unless it's noted otherwise, the r²SCAN and rev-vdW-DF2 values are VASP's, shifted by our DFT code's difference from it on single points in r²SCAN. The HSE06 value comes from the same code and supercells as its levels, with no dispersion forces. The rev-vdW-DF2 value comes from single points in VASP on r²SCAN's structures and spins, at each charge within 0.5 eV of the lowest in r²SCAN. HSE06's and rev-vdW-DF2's formation energies haven't been checked against measurements.", "r²SCAN": {"program": "VASP, shifted towards our DFT code", "charge": 1, "energy_eV": 3.53}, "HSE06": {"program": "our DFT code", "charge": 1, "energy_eV": 3.58, "by_charge_with_fermi_level_at_valence_band_top_eV": {"+1": 3.12, "−1": 4.77}}, "rev-vdW-DF2": {"program": "VASP, shifted towards our DFT code", "charge": 1, "energy_eV": 3.15}, "agreement": {"on_the_sign": "they agree", "spread_eV": 0.43, "spread_as_percent_of_the_mean_size": 13}}, "explaining_quantities": {"about": "These are for the first supercell, and the charges that came out stable, except those whose energy is only an estimate. Each functional relaxes from the last one's structure, and stops once it's predicted to gain under 8 meV more (16 in r²SCAN, after its first step), so distances may be a few hundredths of an Å off its own minimum, or still the last one's. One k-point can split bonds that should be equal, by as much as 6% for a soft centre in a narrow gap, and so a splitting of that size doesn't show a real distortion. A guest's move off its site may be false too. Orbitals are Kohn–Sham ones at the supercell's one k-point, which misses the band edges, and count from that functional's own valence-band top with no correction for the cell's charge, so they aren't transition levels. The nearest atoms needn't all be bonded.", "host_band_edges_on_r²SCAN's_structure_with_the_mean_potentials_aligned": {"r²SCAN": {"valence_band_top_eV": 0.0, "conduction_band_bottom_eV": 0.57}, "HSE06": {"valence_band_top_eV": -0.23, "conduction_band_bottom_eV": 0.69}}, "host_static_permittivity_in_r²SCAN_principal_values": [12.4, 12.4, 12.4], "r²SCAN": {"moments_and_shares": "within VASP's atomic spheres", "by_charge": {"+1": {"no_atom_moved_in_this_functional": true, "nearest_atoms_Å": {"Si": [2.04, 2.18, 2.2], "Ge": [2.17, 2.34]}, "largest_move_of_a_host_atom_Å": 2.02, "the_cell's_moment_μB": 0, "highest_filled_orbital": {"eV": -0.29, "percent_on_the_guest": 2}, "lowest_empty_orbital": {"eV": 0.8, "percent_on_the_guest": 4}}, "-1": {"nearest_atoms_Å": {"Si": [1.98, 2.05, 2.08], "Ge": [2.04]}, "largest_move_of_a_host_atom_Å": 1.55, "the_cell's_moment_μB": 0, "highest_filled_orbital": {"eV": 0.15, "percent_on_the_guest": 18}, "lowest_empty_orbital": {"eV": 0.89, "percent_on_the_guest": 6}}}}, "HSE06": {"moments_and_shares": "Hirshfeld's and Voronoi's, in our DFT code", "by_charge": {"+1": {"nearest_atoms_Å": {"Si": [2.03, 2.19, 2.21], "Ge": [2.16, 2.34]}, "largest_move_of_a_host_atom_Å": 2.01, "the_cell's_moment_μB": 0, "highest_filled_orbital": {"eV": -0.32, "percent_on_the_guest": 2}, "lowest_empty_orbital": {"eV": 1.17, "percent_on_the_guest": 3}}, "-1": {"nearest_atoms_Å": {"Si": [1.98, 2.05, 2.08], "Ge": [2.04]}, "largest_move_of_a_host_atom_Å": 1.53, "the_cell's_moment_μB": 0, "highest_filled_orbital": {"eV": 0.14, "percent_on_the_guest": 16}, "lowest_empty_orbital": {"eV": 1.27, "percent_on_the_guest": 4}}}}, "DD-RSH-CAM": {"moments_and_shares": "Hirshfeld's and Voronoi's, in our DFT code", "by_charge": {"+1": {"nearest_atoms_Å": {"Si": [2.03, 2.19, 2.21], "Ge": [2.17, 2.34]}, "largest_move_of_a_host_atom_Å": 2.01, "the_cell's_moment_μB": 0, "highest_filled_orbital": {"eV": -0.31, "percent_on_the_guest": 2}, "lowest_empty_orbital": {"eV": 1.12, "percent_on_the_guest": 3}}, "-1": {"nearest_atoms_Å": {"Si": [1.98, 2.05, 2.08], "Ge": [2.04]}, "largest_move_of_a_host_atom_Å": 1.53, "the_cell's_moment_μB": 0, "highest_filled_orbital": {"eV": 0.12, "percent_on_the_guest": 16}, "lowest_empty_orbital": {"eV": 1.2, "percent_on_the_guest": 4}}}}}, "structure": {"host": {"relaxed_in": "r²SCAN", "relaxed_by": "our DFT code", "cell": {"a": 3.886, "c": 5.493}, "sites": [["Ge", "1a", 0, 0, 0], ["Si", "1c", 0.5, 0.5, 0.5], ["Si", "2g", 0, 0.5, 0.2549]], "starting_structure": "an ordered model of a disordered alloy, made by putting other elements into a structure from the Materials Project or the Crystallography Open Database and relaxing it with the learned potential PET-OMat"}, "defect_in_r²SCAN": {"supercell_vectors_Å": [[-3.886, -7.771, -5.493], [3.886, -7.771, 5.493], [-7.771, 3.886, 5.493]], "the_16_nearest_atoms_from_the_guest_by_charge_Å": {"+1": [["Si", -0.02, 1.7, 1.13], ["Ge", 0.01, -1.75, -1.28], ["Si", 1.83, -0.06, 1.2], ["Si", -1.84, -0.07, 1.21], ["Ge", 0.0, 1.84, -1.44], ["Si", 1.9, -1.93, 2.65], ["Si", 1.92, 1.94, 2.65], ["Si", -0.03, -3.81, -0.01], ["Si", -1.93, -1.94, 2.66], ["Si", -1.97, 1.93, 2.66], ["Si", 3.85, 0.03, -0.05], ["Si", -1.91, -1.87, -2.77], ["Si", 1.91, -1.89, -2.78], ["Si", -3.88, 0.04, -0.02], ["Si", 0.01, 3.93, -0.03], ["Si", -1.98, 1.94, -2.82]], "-1": [["Si", -0.02, 1.2, 1.58], ["Ge", -0.07, -2.04, -0.11], ["Si", 1.74, -0.31, -1.03], ["Si", -1.81, -0.33, -0.96], ["Ge", 0.02, 3.28, 0.44], ["Si", -1.95, 1.43, -2.43], ["Si", 1.97, 1.49, -2.46], ["Si", -0.09, -3.02, 2.05], ["Si", 1.84, -2.4, -2.26], ["Si", -1.88, -2.45, -2.2], ["Si", 1.88, 1.32, 3.04], ["Ge", 3.77, -0.55, 0.32], ["Si", -1.93, 1.34, 3.03], ["Ge", -3.84, -0.5, 0.4], ["Si", -1.91, 3.32, -1.01], ["Si", 0.0, 1.4, -3.76]]}}}, "notes": {"on all the methods": ["Charges from +3 to −3 were calculated, in a supercell of 48 atoms whose images lie 10.3 Å apart. There, at one mean-value k-point, away from Γ, VASP relaxed 118 defect structures with PBEsol, and then, with r²SCAN, the best at each charge that the defect held. A relaxation stops, often at its first step in the second functional, once it is predicted to gain under 4 meV more in the first or 8 meV in the second (16 after its first step), and that gain is counted. One that runs out of steps may have up to 50 meV left. The size correction (after Kumagai and Oba) uses a static permittivity of 12.4. Of the structures in PBEsol, 48 began from random places, at charges of +1, 0, −1 and −2, and six of these came to no usable end. Where PBEsol left other forms near the best there, the lowest few were relaxed in r²SCAN too. Last, six in PBEsol began from the best structure of a nearby charge. That stage found no clearly lower state that is counted. Since the first supercell's size can decide between close structures, five more of them, at charges of +1, 0 and −1, were relaxed in r²SCAN in a larger one too. No clearly lower state came of that. After all that, two more structures were supplied, since earlier runs suggested a lower state or a further stable charge. At +1 there was one that this study's own search had found and set aside, since atoms that it pushes outwards end in the far half of the first supercell. At +1 there was one that we had reached by relaxations, at this charge or others, from a starting structure with the guest in a host atom's place and that atom beside it. Each was relaxed in r²SCAN in the first supercell and, if it was sound there, in the larger one, which decides. That lowered r²SCAN's own state by 0.22 eV at +1. Each form that we had reached so was also tried in PBEsol at any nearby charge where it seemed promising, and only the best were supplied. A form that had been set aside was also relaxed in PBEsol at any nearby charges that the defect held, and was supplied there only if it then seemed likely to win.", "The level (+1/−1) lies so near the conduction-band bottom that the charge −1 may not be stable.", "But for what was supplied, only its likeliest places and some random ones were calculated, so a lower one may have been missed.", "A guest that takes a host atom's site, and leaves that atom between the others, can count as this defect too, but the search often misses such forms. The values aren't compared with those of the two as separate defects, which may cost less.", "At a charge of +1 it has in effect taken one Si's site in the first supercell, so the atom without a site is the host's.", "Only the nearest neighbours are listed, so longer bonds may be left out.", "Every value leaves out spin–orbit coupling, which in r²SCAN narrows the host's gap by 0.04 eV (7%).", "The host was relaxed with its symmetry kept. On a coarser k-mesh that both codes took, VASP's gap with the supercell's PAW files differs from our DFT code's in HSE06 by +0.010 eV (+1.1%), and in DD-RSH-CAM by +0.031 eV (+3.5%).", "DD-RSH-CAM's share of exact exchange comes from the electronic permittivity in r²SCAN, and wasn't made self-consistent. Fitted to the screening in the random-phase approximation on r²SCAN's bands, its inverse range is 1.23 Å⁻¹.", "The search can still miss a lower structure. In 91 settled defects of a random sample, twelve further random starting structures at each charge that they held lowered the least energy at some Fermi level by over 0.1 eV in 11, in r²SCAN's first supercell. The median of those falls was 0.4 eV (17% of the gap), and the largest 1.9 eV. Counting unstable charges too, 27 of 424 states fell by over 0.1 eV. This record's values include no such further random structures.", "To scale any error here, 0.1 eV is 11% of this crystal's gap in HSE06. The tests and other runs of ours that the methods' notes cite mostly used earlier builds of the programs."], "on r²SCAN": ["Aligned by the mean electrostatic potential, HSE06's valence-band top lies 0.23 eV below r²SCAN's, and its conduction-band bottom 0.12 eV above r²SCAN's, whose gap is 0.57 eV with the supercell's settings. Unless it is said below, a deep level stays put while those edges move, so its depth changes by that edge's shift.", "With r²SCAN, VASP also relaxed the states that are stable or nearly so in a larger supercell, of 96 atoms whose images lie 13.5 Å apart, and corrected them likewise. That changed their energies by +0.10 eV at +1, +0.18 eV at 0 and +0.23 eV at −1. In that cell they and the perfect crystal were last relaxed with four k-points in place of one, which by itself changed their energies by up to 0.05 eV. The results include those changes, while the structures are the first cell's. Any other charge takes the change of the nearest one that was repeated. Counting from the valence-band top, the first cell alone gave (+1/−1) at 0.78 eV. A still larger cell might move the formation energy by up to as much again, either way.", "The level (+1/−1) takes more than one electron at once, but there the charge 0 lies 0.05 eV higher by a hydrogen-like estimate, so near that a negative U isn't shown.", "At a charge of +1, it has 3 Si at 2.04 to 2.20 Å and 2 Ge at 2.17 to 2.34 Å, and one Si atom has moved 2.0 Å away from it. At a charge of −1, it has 3 Si at 1.98 to 2.08 Å and 1 Ge at 2.04 Å, and one Ge atom has moved 1.5 Å away from it.", "These energies put the crystal 8 meV per atom above its competing phases of other formulas, which is within the functional's error, so it is taken as level with them, which narrows the chemical potentials' range or fixes them. From its element at 0 K, whatever else that would form, it costs 0.06 eV less.", "With the Fermi level at the valence-band top, the formation energy is 5.13 eV at a charge of +3 and 8.22 eV at −3. By these runs those charges are never stable, and in a larger cell the defect may not keep them.", "The chemical potentials rest on energies at 0 K in r²SCAN, by our DFT code, of the elements, the host and any competing phases, each relaxed within its symmetry and searched for lower magnetic states in small cells. Those phases were picked from lists of known and predicted crystals by earlier calculations and learned potentials' estimates, so one may have been missed. Unmeasured cells that seem to be only the host with a little of the guest weren't counted."], "on HSE06": ["Our DFT code then relaxed the perfect cell and eight of the defect's structures in HSE06, on the same lattice. The perfect cell's atoms hardly moved. The valence-band top and the gap of 0.91 eV are HSE06's by our DFT code for the crystal's own cell, whose atoms were relaxed likewise, but on a k-mesh and with its symmetry kept. That narrowed the gap by 0.01 eV.", "At each structure's end our DFT code searched for a lower electronic state, with the net spin free. The atoms were held in that search, so it can miss a state that is lower only once they have moved. For the states that count it found none more than 0.03 eV lower.", "Last, this hybrid relaxed the defect straight from each supplied structure. At +1 that gave the state that counts, whose gain on relaxing is from there.", "With r²SCAN, VASP also relaxed the states that are stable or nearly so in a larger supercell, of 96 atoms whose images lie 13.5 Å apart, and corrected them likewise. That changed their energies by +0.10 eV at +1, +0.18 eV at 0 and +0.23 eV at −1. In that cell they and the perfect crystal were last relaxed with four k-points in place of one, which by itself changed their energies by up to 0.05 eV. HSE06 wasn't run in that cell, and its energies at those charges are given the same changes. Any other charge takes the change of the nearest one that was repeated.", "As the Fermi level rises through the gap, the defect's charge goes from +1 to −1. (+1/−1) lies 0.82 eV above the valence-band top and 0.09 eV below the conduction-band bottom. It takes more than one electron at once, but there the charge 0 lies 0.06 eV higher by a hydrogen-like estimate, so near that a negative U isn't shown.", "Counting from the valence-band top, the study from r²SCAN's energies, in HSE06's gap of 0.92 eV on r²SCAN's structure, has (+1/−1) at 0.84 eV.", "At a charge of +1, it has 3 Si at 2.03 to 2.21 Å and 2 Ge at 2.16 to 2.34 Å, and one Si atom has moved 2.0 Å away from it. At a charge of −1, it has 3 Si at 1.98 to 2.08 Å and 1 Ge at 2.04 Å, and one Ge atom has moved 1.5 Å away from it.", "The defect's own relaxation in HSE06 gained 0.03 eV at +3, 0.01 eV at +1, 0.01 eV at 0, 0.01 eV at −1, 0.01 eV at −2 and 0.01 eV at −3."], "on DD-RSH-CAM": ["Our DFT code then relaxed the perfect cell and eight of the defect's structures in DD-RSH-CAM, on the same lattice. The perfect cell's atoms hardly moved. The valence-band top and the gap of 0.86 eV are DD-RSH-CAM's by our DFT code for the crystal's own cell, whose atoms were relaxed likewise, but on a k-mesh and with its symmetry kept. That narrowed the gap by 0.03 eV. DD-RSH-CAM's share of exact exchange falls from 100% at short range to 8% at long range, which is the inverse of the crystal's electronic permittivity, and is half way between at 0.4 Å.", "At each structure's end our DFT code searched for a lower electronic state, with the net spin free. The atoms were held in that search, so it can miss a state that is lower only once they have moved. For the states that count it found none more than 0.03 eV lower.", "Last, this hybrid relaxed the defect straight from each supplied structure. At +1 that gave the state that counts, whose gain on relaxing is from there.", "With r²SCAN, VASP also relaxed the states that are stable or nearly so in a larger supercell, of 96 atoms whose images lie 13.5 Å apart, and corrected them likewise. That changed their energies by +0.10 eV at +1, +0.18 eV at 0 and +0.23 eV at −1. In that cell they and the perfect crystal were last relaxed with four k-points in place of one, which by itself changed their energies by up to 0.05 eV. DD-RSH-CAM wasn't run in that cell, and its energies at those charges are given the same changes. Any other charge takes the change of the nearest one that was repeated.", "As the Fermi level rises through the gap, the defect's charge goes from +1 to −1. (+1/−1) lies 0.83 eV above the valence-band top and 0.04 eV below the conduction-band bottom. It takes more than one electron at once, but there the charge 0 lies 0.01 eV higher by a hydrogen-like estimate, so near that a negative U isn't shown.", "Counting from the valence-band top, the study from r²SCAN's energies, in HSE06's gap of 0.9 eV, has (+1/−1) at 0.84 eV. That puts (+1/−1) 0.08 eV below HSE06's conduction-band bottom.", "At a charge of +1, it has 3 Si at 2.03 to 2.21 Å and 2 Ge at 2.17 to 2.34 Å, and one Si atom has moved 2.0 Å away from it. At a charge of −1, it has 3 Si at 1.98 to 2.08 Å and 1 Ge at 2.04 Å, and one Ge atom has moved 1.5 Å away from it.", "The defect's own relaxation in DD-RSH-CAM gained 0.01 eV at +3, 0.01 eV at +1, 0.01 eV at 0, 0.01 eV at −1, 0.01 eV at −2 and 0.01 eV at −3."]}, "run_times": ["HSE06 single point, with a search for lower states, in our DFT code (48 atoms): 65 s on 8 vCPUs (AMD EPYC).", "HSE06 relaxation, with a search for lower states, in our DFT code, 8 runs (48 to 49 atoms): 47 to 175 s each on 8 vCPUs (AMD EPYC, Intel Xeon).", "HSE06 band edges of the host in our DFT code (4 atoms): 4 s on 16 vCPUs (AMD EPYC).", "HSE06 relaxation of the host's own cell in our DFT code (4 atoms): 11 s on 8 vCPUs (Intel Xeon).", "HSE06 band edges of the host in our DFT code (4 atoms): 14 s on 8 vCPUs (Intel Xeon).", "DD-RSH-CAM single point, with a search for lower states, in our DFT code (48 atoms): 144 s on 8 vCPUs (AMD EPYC).", "DD-RSH-CAM relaxation, with a search for lower states, in our DFT code, 8 runs (48 to 49 atoms): 107 to 196 s each on 8 vCPUs (AMD EPYC, Intel Xeon).", "DD-RSH-CAM band edges of the host in our DFT code (4 atoms): 4 s on 16 vCPUs (AMD EPYC).", "DD-RSH-CAM relaxation of the host's own cell in our DFT code (4 atoms): 11 s on 8 vCPUs (AMD EPYC).", "DD-RSH-CAM band edges of the host in our DFT code (4 atoms): 12 s on 8 vCPUs (Intel Xeon).", "HSE06 relaxation, with a search for lower states, in our DFT code (49 atoms): 12 s on one H100.", "DD-RSH-CAM relaxation, with a search for lower states, in our DFT code (49 atoms): 15 s on one H100.", "HSE06 single point of a reference in our DFT code (12 atoms): 18 s on 8 vCPUs (AMD EPYC).", "r²SCAN single point, with a search for lower states, in our DFT code, 3 runs (48 to 49 atoms): 17 to 37 s each on 8 vCPUs (AMD EPYC).", "r²SCAN single point of a reference in our DFT code (12 atoms): 5 s on 8 vCPUs (AMD EPYC).", "G₀W₀ of the host in our DFT code (4 atoms): 14 s on 16 vCPUs (Intel Xeon).", "G₀W₀ of a doped supercell in our DFT code, 2 runs (49 atoms): 51 to 56 s each on 16 vCPUs (AMD EPYC 9755, Intel Xeon)."]}